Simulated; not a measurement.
{"title": "Co-reactant's ligand exchange, on α-cristobalite SiO₂(101) with 4.9 single silanols per nm²: first WF₆ binds at O–H and loses F as HF; then H₂O replaces the grafted group's F with OH, releasing HF; and in this step H₂O replaces the grafted group's F with OH, releasing HF", "sort": "co-reactant's ligand exchange", "process": "Steps of this sort occur in a co-reactant's half-cycle of atomic layer deposition. These molecules and this surface are one of many combinations that were calculated for comparison, and need not be a working process.", "equation": "O–WF₄(OH)* + H₂O → O–WF₃(OH)₂* + HF", "notation": "A star marks what is bound to the surface. The atoms before a grafted atom count the surface's hydrogens that its ligands have taken, and it may be bonded to more.", "surface": "α-cristobalite SiO₂(101) with 4.9 single silanols per nm², carrying the product of O–H* + WF₆ → O–WF₅* + HF, and then of O–WF₅* + H₂O → O–WF₄(OH)* + HF. Its W atom is bonded to one O of the face's own", "molecules": ["WF₆, tungsten hexafluoride", "H₂O, water", "HF, hydrogen fluoride"], "series": [{"series": "on α-cristobalite SiO₂(101) with 4.9 single silanols per nm²: first MF₆ binds at O–H and loses F as HF; then H₂O replaces the grafted group's F with OH, releasing HF; and in this step H₂O replaces the grafted group's F with OH, releasing HF", "what_changes": "the central atom M", "here": "W"}, {"series": "on α-cristobalite SiO₂(101) with 4.9 single silanols per nm²: H₂O replaces one F of grafted WF₆ after another", "what_changes": "the number of ligands already replaced", "here": 1}], "method": {"slab": "The slab was cut from the bulk crystal, with two sheets of tetrahedra. Its lowest layers are held at the bulk's places, and their cut bonds are capped with H. Its top was annealed with the learned potential PET-MAD-S 1.6, and r²SCAN+rVV10 then chose among several forms. The cell has r²SCAN+rVV10's own lattice constants. For this record DFT relaxed all but the 40 held atoms of the slab's 118 (WSi₃₂H₁₆O₆₅F₄), in a periodic cell of 12.86 by 12.86 Å at 99° (1.63 nm²) that is 25 Å high. Any DFT that went into making the slab beforehand, as for its lattice constants, was done in our DFT code, another plane-wave PAW code.", "dft": "Plane-wave PAW DFT in VASP 6.6.1, with a cutoff of 500 eV, the Γ point alone, Gaussian smearing of 0.01 eV and a dipole correction. Each gas is one molecule in a box, at the same cutoff. The PAW datasets are VASP's F_GW_new, H_GW, O_GW_new, Si and W_sv_GW, whose projectors are applied in real space on slabs. Structures were converged on r²SCAN+rVV10's own forces, to 0.03 eV/Å unless a doubt says otherwise, by our optimiser, in which a learned potential only chooses the next point. Each energy is then a single point from a fresh start, with its total moment held at a whole number. Where a closed shell on a slab had orbitals that polarise easily, or a narrow gap, a start with opposed moments was tried too, and a triplet if that won, if the gap was narrow or, in r²SCAN+rVV10, if one atom had filled and empty levels close together. A molecule with a small gap was tried at other total moments. Other methods began from r²SCAN+rVV10's moments, and on a slab kept an open shell's total. The lowest state is given, and that search can miss a lower one. The values in HSE06-D3(BJ), rev-vdW-DF2 and RPBE are such single points on r²SCAN+rVV10's structures, and not those methods' own minima or saddles. RPBE has no dispersion term, so can put a state that dispersion binds, as it does a large adsorbed molecule, far too high. Short launches in RPBE start each run, seed its spins, and print the charges of r²SCAN+rVV10's orbitals, which they then hold still. Their energies and forces, of which VASP can warn, aren't used.", "search": "Paths were searched with the potential PET-MAD (PET-MAD-S 1.6, learned from r²SCAN without spin), with D3(BJ) added. From 9 choices of reacting atoms it relaxed 224 poses with the bonds half made, tried to climb from 32 of them to saddles, and drove the bonds from 20 other starts, and found 31 paths, repeats included. The choices were of these sorts: at the grafted W, with the molecule's hydrogen going straight to the F; at the grafted W, with the molecule's proton passed on by an OH bonded to one Si. A second learned potential made 170 further searches for saddles and relaxed 200 poses of the adsorbed gas. 7 of the lowest paths were then tried in DFT. The record gives one that runs downhill from the gas if there is one, and otherwise the lowest, preferring those without side reactions. Each saddle has a negative curvature in DFT, and was followed down on both sides. A lower path, or another reaction altogether, may exist. Any barrier between the gas and the path's start wasn't searched for in DFT.", "clusters": "A value “on a cluster” is the slab's in HSE06-D3(BJ), plus the named method's less HSE06-D3(BJ)'s on H4F4O3W, which is cut from each structure around the reacting atoms, with H on its 1 cut bonds. A gas is its own cluster. Those runs are PySCF's, all-electron and scalar-relativistic (X2C), with density fitting and no counterpoise correction. The functionals are in x2c-TZVPPall with added diffuse functions, and the VV10 and rVV10 terms are evaluated on densities that were converged without them. Whatever the cluster leaves out, such as most of a molecule's binding by dispersion, stays the hybrid's. As a test of the cut, the change from r²SCAN+rVV10 to HSE06-D3(BJ) in the barrier differs by 0.01 eV between cluster and slab, or 1% of that value. In six other cases, ωB97M-V's values on a cluster lay a mean 0.07 eV (6%) from its values on the whole slab in our DFT code, mostly binding more, and 0.19 eV (25%) for one adsorption.", "zero_point_terms": "They are harmonic, from the vibrations of 11 atoms at and around the reacting bonds, with all the others held. Each is for r²SCAN+rVV10's own states, and needn't suit a method whose value is between others. DFT's are from central differences of 0.03 Å, which soften the turning of an X–H, so that a free H₂'s or HF's reads up to about 200i cm⁻¹. "}, "known_errors": ["This sort of step missed our check against measurements. Against 4 measured apparent activation energies, of silanes with silica's OH and of water with Al–CH₃, with zero-point terms added, r²SCAN+rVV10 was off by 0.27 eV on average (31% of their mean size), and too low in 2. On the same structures the error was 0.26 eV (30%) in HSE06-D3(BJ), 0.28 eV (33%) in rev-vdW-DF2, 0.48 eV (56%) in RPBE. Of 5 differences over 0.3 eV between those cases, r²SCAN+rVV10 had the right sign in 3, and was off by 0.45 eV (55%) on average. One reference was measured in supercritical CO₂, and one is our slope through two measured rates. No barrier of a metal precursor, or on a nitride, was checked. As a rough test of energies, one molecule's ligand exchanges in r²SCAN+rVV10 released this share of a whole cycle's measured heat, which includes the film's condensation: 72% for Al₂O₃. These checks, and any counts of repeated searches, are from calculations in our DFT code, another code. On our DFT code's structures for 81 cases, VASP's barriers and energies differed from that code's by a mean 0.016 eV in r²SCAN+rVV10 (1.4% of their mean size), by 0.009 eV or less in HSE06-D3(BJ) and RPBE (under 1%), and by 0.031 eV in rev-vdW-DF2 (3%). In the 38 quickest of 64 cases that were repeated whole, r²SCAN+rVV10's values differed by a median 0.013 eV (1%). But three of those searches ended with another path or site, and had values up to fourfold, or 1.5 eV, apart.", "In 97 random steps of this kind, searched with one potential, a second search with twice the tries found a path more than 0.1 eV lower, or one with no barrier, in 16, where barriers averaged 0.9 eV. Three slower ones hadn't ended, and neither search can find a mechanism that wasn't among its routes.", "In our DFT code, a finer k-mesh moved barriers and reaction energies by under 0.01 eV on average (under 1%), and by 0.17 eV at most.", "Energies are electronic ones, extrapolated to no smearing, with no zero-point, thermal or entropy terms and no spin–orbit coupling. They hold for this slab and coverage, and the slab's size wasn't varied for this case."], "reacting_bonds": {"site_and_mechanism": "at the grafted W, with the molecule's hydrogen going straight to the F", "bonds_to_form": ["H120–F113", "W111–O119"], "bonds_to_break": ["O119–H120"], "bonds_free_to_break_or_stay": ["W111–F113"]}, "outcome": "Two saddles were found on the path.", "values": [{"quantity": "barrier", "definition": "The energy of saddle 2 less that of the adsorbed complex. It's the path's largest rise from a minimum to a later saddle. The path itself starts 0.28 eV above the latter, and no barrier between those two was calculated.", "eV": {"r²SCAN+rVV10": 1.23, "HSE06-D3(BJ)": 1.36, "rev-vdW-DF2": 1.23, "RPBE": 1.32, "ωB97M-V on a cluster": 1.38}, "agreement": "The slab's 3 methods with dispersion span 0.13 eV, or 11% of r²SCAN+rVV10's value.", "zero_point_term_to_add_eV": {"r²SCAN+rVV10": -0.03}}, {"quantity": "saddle's energy from the gas", "definition": "The energy of saddle 2 less that of the reactants apart. It's negative where the saddle lies below the gas's level.", "eV": {"r²SCAN+rVV10": 0.37, "HSE06-D3(BJ)": 0.53, "rev-vdW-DF2": 0.41, "RPBE": 0.9, "ωB97M-V on a cluster": 0.56}, "agreement": "The slab's 3 methods with dispersion agree on the sign, and span 0.16 eV, or 43% of r²SCAN+rVV10's value. RPBE, without dispersion, has the same sign as r²SCAN+rVV10.", "zero_point_term_to_add_eV": {"r²SCAN+rVV10": 0.09}}, {"quantity": "reverse barrier", "definition": "The energy of saddle 2 less that of the path's end. It's the largest such rise on the way back from the path's end.", "eV": {"r²SCAN+rVV10": 0.65, "HSE06-D3(BJ)": 0.77, "rev-vdW-DF2": 0.66, "RPBE": 0.79, "ωB97M-V on a cluster": 0.72}, "agreement": "The slab's 3 methods with dispersion span 0.12 eV, or 18% of r²SCAN+rVV10's value.", "zero_point_term_to_add_eV": {"r²SCAN+rVV10": 0.03}}, {"quantity": "adsorption energy", "definition": "The energy of the adsorbed complex less that of the reactants apart. It's negative where the gas binds, before it reacts. Only places near the reacting sites were searched.", "eV": {"r²SCAN+rVV10": -0.86, "HSE06-D3(BJ)": -0.83, "rev-vdW-DF2": -0.82, "RPBE": -0.42, "ωB97M-V on a cluster": -0.82}, "agreement": "The slab's 3 methods with dispersion agree on the sign, and span 0.04 eV, or 5% of r²SCAN+rVV10's value. RPBE, without dispersion, has the same sign as r²SCAN+rVV10.", "zero_point_term_to_add_eV": {"r²SCAN+rVV10": 0.12}}, {"quantity": "reaction energy", "definition": "The energy of the products apart less that of the reactants apart. It's negative where the step releases energy. The surface after was relaxed from this path's end, and may not be in its lowest form.", "eV": {"r²SCAN+rVV10": 0.31, "HSE06-D3(BJ)": 0.26, "rev-vdW-DF2": 0.28, "RPBE": 0.38, "ωB97M-V on a cluster": 0.29}, "agreement": "The slab's 3 methods with dispersion agree on the sign, and span 0.05 eV, or 16% of r²SCAN+rVV10's value. RPBE, without dispersion, has the same sign as r²SCAN+rVV10.", "zero_point_term_to_add_eV": {"r²SCAN+rVV10": -0.01}}, {"quantity": "reaction energy to the lowest product found", "definition": "The same equation's energy, to the lowest product of a separate search over sites and conformers, which a learned potential proposed and DFT relaxed. No path to that product was calculated. This case's series take this value. Its route or site, before it relaxed: at the grafted W, with the molecule's proton passed on by an OH bonded to one Si.", "eV": {"r²SCAN+rVV10": 0.24, "HSE06-D3(BJ)": 0.19, "rev-vdW-DF2": 0.23, "RPBE": 0.35}, "agreement": "The slab's 3 methods with dispersion agree on the sign, and span 0.05 eV, or 21% of r²SCAN+rVV10's value. RPBE, without dispersion, has the same sign as r²SCAN+rVV10."}, {"quantity": "reaction energy before anything leaves", "definition": "The energy of the path's end less that of the reactants apart.", "eV": {"r²SCAN+rVV10": -0.27, "HSE06-D3(BJ)": -0.23, "rev-vdW-DF2": -0.26, "RPBE": 0.1, "ωB97M-V on a cluster": -0.16}, "agreement": "The slab's 3 methods with dispersion agree on the sign, and span 0.04 eV, or 15% of r²SCAN+rVV10's value. RPBE, without dispersion, has the opposite sign to r²SCAN+rVV10.", "zero_point_term_to_add_eV": {"r²SCAN+rVV10": 0.06}}, {"quantity": "desorption energy of what leaves", "definition": "The energy of the products apart less that of the path's end. It includes the surface's relaxation afterwards, and no barrier to it was searched for.", "eV": {"r²SCAN+rVV10": 0.59, "HSE06-D3(BJ)": 0.49, "rev-vdW-DF2": 0.54, "RPBE": 0.27, "ωB97M-V on a cluster": 0.45}, "agreement": "The slab's 3 methods with dispersion agree on the sign, and span 0.10 eV, or 17% of r²SCAN+rVV10's value. RPBE, without dispersion, has the same sign as r²SCAN+rVV10.", "zero_point_term_to_add_eV": {"r²SCAN+rVV10": -0.07}}], "rate_constants": {"about": "log₁₀ of rates in s⁻¹ over one saddle at one site, by harmonic transition-state theory. Each takes its method's energies, and r²SCAN+rVV10's quantum vibrations of the atoms that the zero-point terms cover, with those under 50 cm⁻¹ raised to that. The spread is that of the methods with dispersion. It isn't the whole error, since tunnelling, other paths, anharmonic motion and the other atoms' entropy are left out. None is given where a barrier is too low for the theory, or from a molecule that the method binds by under 3kT. They haven't been checked against measurements, and aren't rates of growth or etching.", "tables": [{"of": "From the gas over saddle 2. It's for a free site and an ideal gas at 1 Torr, and holds while adsorbed molecules mostly desorb again. None is given where they would mostly fill the site.", "rates": [{"celsius": 100, "log10_per_second": {"r²SCAN+rVV10": -4.2, "HSE06-D3(BJ)": -6.4, "rev-vdW-DF2": -4.7, "RPBE": -11.3, "ωB97M-V on a cluster": -6.8}, "spread_in_decades": 2.6}, {"celsius": 200, "log10_per_second": {"r²SCAN+rVV10": -3.1, "HSE06-D3(BJ)": -4.8, "rev-vdW-DF2": -3.4, "RPBE": -8.6, "ωB97M-V on a cluster": -5.0}, "spread_in_decades": 1.9}, {"celsius": 300, "log10_per_second": {"r²SCAN+rVV10": -2.3, "HSE06-D3(BJ)": -3.7, "rev-vdW-DF2": -2.6, "RPBE": -6.9, "ωB97M-V on a cluster": -3.9}, "spread_in_decades": 1.6}, {"celsius": 400, "log10_per_second": {"r²SCAN+rVV10": -1.7, "HSE06-D3(BJ)": -2.9, "rev-vdW-DF2": -2.0, "RPBE": -5.7, "ωB97M-V on a cluster": -3.1}, "spread_in_decades": 1.4}]}, {"of": "From the adsorbed complex over saddle 2. The molecule can desorb instead, so this doesn't rank gases by how readily they react.", "rates": [{"celsius": 100, "log10_per_second": {"r²SCAN+rVV10": -3.6, "HSE06-D3(BJ)": -5.4, "rev-vdW-DF2": -3.6, "RPBE": -4.8, "ωB97M-V on a cluster": -5.7}, "spread_in_decades": 2.1}, {"celsius": 200, "log10_per_second": {"r²SCAN+rVV10": -0.2, "HSE06-D3(BJ)": -1.6, "rev-vdW-DF2": -0.1, "RPBE": -1.1, "ωB97M-V on a cluster": -1.8}, "spread_in_decades": 1.7}, {"celsius": 300, "log10_per_second": {"r²SCAN+rVV10": 2.0, "HSE06-D3(BJ)": 0.9, "rev-vdW-DF2": 2.1, "RPBE": 1.3, "ωB97M-V on a cluster": 0.7}, "spread_in_decades": 1.4}, {"celsius": 400, "log10_per_second": {"r²SCAN+rVV10": 3.6, "HSE06-D3(BJ)": 2.6, "rev-vdW-DF2": 3.7, "RPBE": 3.0, "ωB97M-V on a cluster": 2.5}, "spread_in_decades": 1.2}]}, {"of": "Backwards from the path's end over saddle 2. The molecule can desorb instead, so this doesn't rank gases by how readily they react.", "rates": [{"celsius": 100, "log10_per_second": {"r²SCAN+rVV10": 3.1, "HSE06-D3(BJ)": 1.5, "rev-vdW-DF2": 2.9, "RPBE": 1.1, "ωB97M-V on a cluster": 2.1}, "spread_in_decades": 1.6}, {"celsius": 200, "log10_per_second": {"r²SCAN+rVV10": 5.0, "HSE06-D3(BJ)": 3.8, "rev-vdW-DF2": 4.8, "RPBE": 3.5, "ωB97M-V on a cluster": 4.3}, "spread_in_decades": 1.2}, {"celsius": 300, "log10_per_second": {"r²SCAN+rVV10": 6.3, "HSE06-D3(BJ)": 5.2, "rev-vdW-DF2": 6.1, "RPBE": 5.0, "ωB97M-V on a cluster": 5.6}, "spread_in_decades": 1.1}, {"celsius": 400, "log10_per_second": {"r²SCAN+rVV10": 7.1, "HSE06-D3(BJ)": 6.2, "rev-vdW-DF2": 7.0, "RPBE": 6.0, "ωB97M-V on a cluster": 6.6}, "spread_in_decades": 0.9}]}]}, "notes": ["HSE06-D3(BJ)'s exact exchange is on VASP's coarser grid (PRECFOCK = Fast). "], "states": {"about": "All of these are r²SCAN+rVV10's, unless a key names another method. An atom's number is its place in the cell, and a bonded neighbour is any atom within about 1.3 times the sum of the covalent radii, which at a saddle can be a mere contact. Energies count from the surface before the step, with any arriving gas far away. An imaginary wavenumber is from DFT's curvature along a direction that the optimiser's model gave, so its size is roughly a lower limit. Stiff vibrations are the harmonic ones above 1300 cm⁻¹, of the atoms around the reacting bonds alone. A slab's gap and edges are those of the whole thin slab at its k-points, surface states and underside included, so they aren't the material's own. Where a molecule has no bound empty level, its LUMO is a state of its box. The dipole is the whole cell's, and is positive where its positive end is on top. Bader's charges are from VASP's smooth valence density, in basins that critic2 found, and in tests lay up to 0.23 e from those of our DFT code (about 6% of Si's, and 10% of H's). ", "in_order": [{"state": "the surface before the step", "is": "a minimum", "lengths_Å": {"W111–F113": 1.92}, "stiff_vibrations_per_cm": [3111], "bonded_neighbours_Å": {"W111": "O116 1.81, O105 1.86, F114 1.84, F112 1.85, F115 1.88, F113 1.92", "F113": "W111 1.92"}, "bader_charges_e": {"W111": 3.34, "F113": -0.68}, "gap_eV": {"r²SCAN+rVV10": 3.92, "HSE06-D3(BJ)": 5.1}, "band_edges_from_the_vacuum_eV": {"r²SCAN+rVV10": {"highest_filled": -8.62, "lowest_empty": -4.7}, "HSE06-D3(BJ)": {"highest_filled": -9.54, "lowest_empty": -4.44}}, "dipole_e_Å": -0.45}, {"state": "the arriving gas", "is": "a molecule of H₂O", "lengths_Å": {"O119–H120": 0.96}, "stiff_vibrations_per_cm": [1629, 3778, 3882], "bonded_neighbours_Å": {"O119": "H120 0.96, H121 0.96", "H120": "O119 0.96"}, "bader_charges_e": {"O119": -1.25, "H120": 0.62}, "homo_lumo_gap_eV": {"r²SCAN+rVV10": 7.19, "HSE06-D3(BJ)": 7.95}}, {"state": "the adsorbed complex", "is": "a minimum off the path, the lowest that was found with the gas whole, which may lie at another site", "energy_eV": -0.86, "lengths_Å": {"O119–H120": 0.97, "O119–H117": 1.46, "H121–O99": 1.79}, "stiff_vibrations_per_cm": [1635, 2284, 3519, 3594], "bonded_neighbours_Å": {"O99": "H103 0.97, Si75 1.63", "H117": "O107 1.04", "O119": "H120 0.97, H121 0.98", "H120": "O119 0.97", "H121": "O119 0.98"}, "bader_charges_e": {"O99": -1.48, "H117": 0.7, "O119": -1.33, "H120": 0.69, "H121": 0.68, "sum over the atoms from the gas": 0.04}, "gap_eV": {"r²SCAN+rVV10": 4.02, "HSE06-D3(BJ)": 5.26}, "dipole_e_Å": -0.61}, {"state": "the path's start", "is": "a minimum", "energy_eV": -0.58, "lengths_Å": {"H120–F113": 3.38, "W111–O119": 4.2, "O119–H120": 0.96, "W111–F113": 1.94}}, {"state": "saddle 1", "is": "a saddle", "energy_eV": 0.16, "lengths_Å": {"H120–F113": 2.63, "W111–O119": 2.88, "O119–H120": 0.96, "W111–F113": 1.97}, "angles_deg": {"O119–H120–F113": 75, "W111–F113–H120": 97, "H120–O119–W111": 120, "F113–W111–O119": 60}, "stiff_vibrations_per_cm": [1612, 3248, 3760, 3870], "bonded_neighbours_Å": {"W111": "O116 1.82, O105 1.86, F114 1.86, F112 1.86, F115 1.87, F113 1.97", "F113": "W111 1.97", "O119": "H120 0.96, H121 0.96", "H120": "O119 0.96"}, "bader_charges_e": {"W111": 3.32, "F113": -0.7, "O119": -1.26, "H120": 0.64}, "gap_eV": {"r²SCAN+rVV10": 3.94, "HSE06-D3(BJ)": 5.11}, "dipole_e_Å": -0.13}, {"state": "intermediate 1", "is": "a minimum", "energy_eV": 0.04, "lengths_Å": {"H120–F113": 2.12, "W111–O119": 2.31, "O119–H120": 0.97, "W111–F113": 2.04}}, {"state": "saddle 2", "is": "a saddle", "energy_eV": 0.37, "lengths_Å": {"H120–F113": 1.4, "W111–O119": 2.18, "O119–H120": 1.04, "W111–F113": 2.77}, "angles_deg": {"O119–H120–F113": 147, "W111–F113–H120": 64, "H120–O119–W111": 95, "F113–W111–O119": 55}, "stiff_vibrations_per_cm": [1558, 2524, 2602, 3774], "bonded_neighbours_Å": {"W111": "O116 1.80, O105 1.85, O119 2.18, F114 1.84, F115 1.85, F112 1.86", "F113": "none", "H120": "O119 1.04"}, "bader_charges_e": {"W111": 3.25, "F113": -0.79, "O119": -1.26, "H120": 0.72}, "gap_eV": {"r²SCAN+rVV10": 3.72, "HSE06-D3(BJ)": 4.88}, "dipole_e_Å": -0.09}, {"state": "the path's end", "is": "a minimum", "energy_eV": -0.27, "lengths_Å": {"H120–F113": 1.01, "W111–O119": 1.98, "O119–H120": 1.39, "W111–F113": 3.71}, "stiff_vibrations_per_cm": [2365, 2814, 3777], "bonded_neighbours_Å": {"W111": "O116 1.80, O105 1.88, O119 1.98, F114 1.85, F112 1.85, F115 1.89", "F113": "H120 1.01", "O119": "H121 0.96, W111 1.98", "H120": "F113 1.01"}, "bader_charges_e": {"W111": 3.29, "F113": -0.8, "O119": -1.25, "H120": 0.74}, "gap_eV": {"r²SCAN+rVV10": 3.93, "HSE06-D3(BJ)": 5.09}, "dipole_e_Å": -0.27}, {"state": "the surface after the step", "is": "a minimum", "lengths_Å": {"W111–O119": 1.96}, "stiff_vibrations_per_cm": [3241, 3768], "bonded_neighbours_Å": {"W111": "O116 1.81, O105 1.85, O119 1.96, F114 1.85, F112 1.87, F115 1.88", "O119": "H121 0.97, W111 1.96"}, "bader_charges_e": {"W111": 3.31, "O119": -1.22}, "gap_eV": {"r²SCAN+rVV10": 3.9, "HSE06-D3(BJ)": 5.09}, "band_edges_from_the_vacuum_eV": {"r²SCAN+rVV10": {"highest_filled": -8.49, "lowest_empty": -4.59}, "HSE06-D3(BJ)": {"highest_filled": -9.41, "lowest_empty": -4.33}}, "dipole_e_Å": -0.36}, {"state": "the leaving gas", "is": "a molecule of HF", "lengths_Å": {"H120–F113": 0.92}, "stiff_vibrations_per_cm": [4045], "bonded_neighbours_Å": {"F113": "H120 0.92", "H120": "F113 0.92"}, "bader_charges_e": {"F113": -0.74, "H120": 0.74}, "homo_lumo_gap_eV": {"r²SCAN+rVV10": 9.72, "HSE06-D3(BJ)": 10.72}}]}, "structures": {"about": "Positions in Å of the reacting groups and the atoms that hold them, with the vacuum along +z. The slab is periodic in its plane, so two bonded atoms may be printed a cell apart. The minima and saddles are r²SCAN+rVV10's."}, "run_times": ["search for the lowest product with the learned potential PET-MAD and D3(BJ), 3 runs (119 to 121 atoms): 458 to 706 s each on 16 vCPUs (AMD EPYC, Intel Xeon).", "first guesses at the step's saddles with the learned potential PET-MAD and D3(BJ), 3 runs (119 to 121 atoms): 433 to 653 s each on 16 vCPUs (AMD EPYC).", "relaxations with a learned potential, and not DFT, 4 runs (117 to 121 atoms): 37 to 71 s each on one shared H100.", "checks of the proposed structures with the learned potential PET-MAD and D3(BJ), 4 runs (119 to 121 atoms): 41 to 1,617 s each on 8 vCPUs (AMD EPYC).", "search for the step's paths with the learned potential PET-MAD and D3(BJ) (121 atoms): 6,899 s on 16 vCPUs (AMD EPYC).", "searches for saddles and their ends with a learned potential, and not DFT, 3 runs (121 atoms): 15 to 558 s each on one shared H100.", "single points of a molecule or a capped cluster in HSE06-D3(BJ), ωB97M-V, r²SCAN+rVV10, in a triple-zeta basis, in PySCF, 8 runs (2 to 12 atoms): 7 to 170 s each on 8 vCPUs (AMD EPYC, Intel Xeon)."]}